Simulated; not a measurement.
{"formula": "Ru2HfSn", "space_group": "Fm-3m", "property": "orbital make-up of the electronic states", "method": {"name": "r²SCAN, with Löwdin's projections of the states", "program": "our DFT code", "known_error": "In our tests on 61 crystals, our DFT code and VASP agreed within 0.05 eV on a centre and 1 point on a share nine times in ten, but another choice of orbitals often changes a share by 10 to 60% of itself, and typically moves a centre by 0.1 eV, or by 0.3 for an early metal's d and 0.7 for a metal's p."}, "notes": ["Our DFT code projects the states on free atoms' orbitals, made orthogonal by Löwdin's method, and our own script averages over energy, so counts and shares are approximate.", "A shell's centre is the mean energy of the middle 80% of its filled states, over all its element's atoms, and its marks are the means around their 10% and 90% points. Its count includes its share of the bonds, so a formally empty shell has one too.", "Energies are from the Fermi level, and states are counted down to −12 eV, or −17 for Hf 5d, Sn 5s and Sn 5p. A shell may have gaps between its marks, so its centre is a mean and needn't be a level. Weight in a distant band can pull a mark far out, and the centre too.", "Densities of states are of both spins, and are converged to about 5%, except beside narrow peaks and in dips. Those at the Fermi level are averaged over about 0.1 eV, so beside a steep edge they take in its tail.", "The rest of the states lies in shells that aren't named, such as most elements' outer s, or in no orbital, as between the atoms. Most metals' empty p shells aren't projected on, so their neighbours' counts and shares take in part of that weight.", "These states are calculated without spin–orbit coupling, which would split Hf 5d and Sn 5p."], "caution": "The crystal's structure or ground state is in some doubt; see the notes after the results.", "structure": {"cell": {"a": 6.403}, "sites": [["Ru", "8c", 0.25, 0.25, 0.25], ["Hf", "4a", 0, 0, 0], ["Sn", "4b", 0.5, 0.5, 0.5]], "relaxed_in": "r²SCAN", "starting_structure": "a calculated one from the Open Quantum Materials Database"}, "values": {"filled_shells": {"Ru 4d": {"electrons_per_atom": 7.5, "centre_eV": -3.0, "lower_mark_eV": -5.1, "upper_mark_eV": -1.6}, "Hf 5d": {"electrons_per_atom": 2.9, "centre_eV": -3.52, "lower_mark_eV": -6.7, "upper_mark_eV": -1.7}, "Sn 5s": {"electrons_per_atom": 1.2, "centre_eV": -9.31, "lower_mark_eV": -10.3, "upper_mark_eV": -4.6}, "Sn 5p": {"electrons_per_atom": 2.7, "centre_eV": -4.69, "lower_mark_eV": -6.4, "upper_mark_eV": -2.1}}, "states_at_the_fermi_level_per_eV_per_atom": 0.035, "mean_states_per_eV_per_atom_in_ranges_from_the_fermi_level": {"−1.5 to 0 eV": 0.22, "−0.3 to 0 eV": 0.012, "0 to 0.3 eV": 0.27, "0 to 1.5 eV": 0.7}, "shares_at_the_fermi_level_percent": {"Ru 4d": 92, "Hf 5d": 4, "Sn 5p": 3, "the rest": 1}, "states_at_the_fermi_level_per_eV_per_atom_of_its_element": {"Ru 4d": 0.064, "Hf 5d": 0.005, "Sn 5s": 0.0, "Sn 5p": 0.005}}, "ground_state": {"method": "r²SCAN", "program": "our DFT code", "energy_above_hull_meV_per_atom": 0, "magnetic_order": "none"}, "notes_on_the_results": {"notes": ["Within 1.5 eV of the Fermi level the density of states, per eV and atom and averaged over about 0.1 eV, is highest (1.39) at +0.60 eV. It stays above half of that from +0.38 to +0.88 eV. Within 1.5 eV of the Fermi level it is lowest (0.014) at −0.15 eV.", "The remaining notes are on the crystal's structure and ground state.", "The ground state's bands, in r²SCAN, touch or overlap only slightly, and that functional can close a real gap."]}, "run_times": {"this_property": ["Our DFT code, r²SCAN single point with density of states (4 atoms, 10×10×10 k-mesh, 18×18×18 k-mesh for the density of states): 17 s on 4 vCPUs (AMD EPYC)."]}}